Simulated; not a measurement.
{"formula": "Ag5Al7", "space_group": "Pmm2", "property": "plasma frequency and Fermi velocity", "method": {"name": "r²SCAN", "program": "The DFT code and BoltzTraP2 26.3.1", "known_error": "In our tests on 28 metals, its plasma frequencies missed the measured ones by 13% in the median and were mostly too high, most of all in the magnets Fe and FeSn, at 1.7 and 2.6 times the measured."}, "notes": ["BoltzTraP2 interpolated the bands from 3294 irreducible k-points. The sums over the Fermi surface are at 300 K, without spin–orbit coupling. The plasma frequency is Drude's, unscreened. All electrons are taken to have one mean free path λ, which isn't calculated. Correlations that make electrons heavier are left out."], "structure": {"cell": {"a": 2.872, "b": 8.52, "c": 8.035}, "sites": [["Ag", "1a", 0, 0, 0], ["Ag", "2g", 0, 0.3343, 0.467], ["Ag", "2h", 0.5, 0.1686, 0.7308], ["Al", "1a", 0, 0, 0.488], ["Al", "1d", 0.5, 0.5, 0.2164], ["Al", "1d", 0.5, 0.5, 0.7195], ["Al", "2g", 0, 0.333, 0.9707], ["Al", "2h", 0.5, 0.1668, 0.2342]], "relaxed_in": "r²SCAN", "starting_structure": "a calculated one from the Alexandria database"}, "values": {"plasma_frequency_eV": 5.8, "rms_fermi_velocity_1e5_m_per_s": 8.06, "resistivity_times_mean_free_path_1e-16_ohm_m2": 12.8, "lowest_plasma_frequency_eV": 5.54, "highest_plasma_frequency_eV": 6.14, "resistivity_times_mean_free_path_along_best_axis_1e-16_ohm_m2": 11.2, "resistivity_times_mean_free_path_along_worst_axis_1e-16_ohm_m2": 14.3}, "ground_state": {"method": "r²SCAN", "program": "dft", "energy_above_hull_meV_per_atom": 33, "magnetic_order": "none"}, "notes_on_the_results": {"notes": ["The plasma frequency is 6.14 eV along a, 5.70 along c and 5.54 along b, with a root mean square of 5.80. On their own k-mesh, these sums have 0.32 states per eV and atom at the Fermi level.", "The resistivity times λ is 11.2 × 10⁻¹⁶ Ω m² along a, 13.2 along c and 14.3 along b, with a harmonic mean of 12.8."]}, "run_times": {"this_property": ["r²SCAN single point with band energies, 13 runs (12 atoms, 240 k-points): from 7 s (bands at 78 k-points) to 28 s (bands at 824 k-points) on 16 vCPUs (AMD EPYC), summing to 4.4 min.", "BoltzTraP2, band interpolation and Boltzmann transport, 4 runs (12 atoms): from 7 s (6 bands, 78 irreducible k-points) to 19 s (8 bands, 1,224 irreducible k-points) on 4 vCPUs (AMD EPYC), summing to 51 s.", "BoltzTraP2, band interpolation and Boltzmann transport (12 atoms, 8 bands, 3,294 irreducible k-points): 56 s on 32 vCPUs (AMD EPYC).", "Together these used 1.7 vCPU-hours."]}}